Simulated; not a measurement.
{"material": "amorphous Hf₀.₆Sr₀.₄O₁.₆ on 4H-SiC", "family": "amorphous insulators on GaN and silicon carbide", "design": {"channel": "4H-SiC", "host": "Hf", "guest": "Sr", "share": 0.4, "nitrogen": 0}, "what": "one cell of amorphous Hf₀.₆Sr₀.₄O₁.₆", "formula": "Hf24Sr16O64", "method": "Quenched from the melt with the learned potential PET-MAD, which also gave the vibrations, and relaxed with its cell in r²SCAN (our DFT code). The gap with vibrations is from one snapshot, so its difference from the gap at rest is noisy. A gap is at Γ. It passes over one filled level for every 20 anions, and up to as many empty ones that are spread over fewer than ten atoms. The optical permittivity is from r²SCAN in VASP.", "check_against_measurements": {"summary": "Barriers for holes were compared with 18 photoemission values from three groups, mostly of simple oxides on GaN. A change of insulator within one group's values was 0.63 eV off, against 1.03 eV for predicting no change, but among the metal oxides alone it was hardly better than predicting no change. Barriers for electrons failed the same check (1.6 eV off, no better than no change), and oxynitrides, the interface's own dipole and the other properties are unchecked.", "properties": {"barrier for holes": {"bar": "missed, with an error in a change of 0.63 eV, where 0.5 was allowed and predicting no change gives 1.03", "least_change_taken_as_resolved": "0.65 eV"}}, "failed": {"barrier for electrons": "an error in a change of 1.63 eV, against a bar of 0.50 and 1.60 for predicting no change"}}, "known_limit": "Against 12 measured cases on GaN and SiC, ten of this method's conduction edges were within about 0.8 eV, as often high as low. MgO's was about 3 eV too low, and that of an oxide of Al and Ti 1.5 eV too high. So a change in the barrier for electrons between insulators was no better than predicting none.", "caveats": ["By our own rule, a cell is partly crystallised if its cations' strongest Bragg peak is over half a perfect crystal's. Glassy ones have 0.15 to 0.4 of it, and some lie between.", "The hybrid's gaps of these glasses can miss those of real films by about 2 eV either way. Silica's is 9.9 eV against a measured 8.9 (Afanas'ev and Stesmans, 2000), and MgO's barriers on GaN are 2.3 eV for holes and 0.1 for electrons, against a measured 1.2 and 2.8 (Supardan and colleagues, 2019)."], "quench_ps": 13.8, "partly_crystallised": false, "density_g_cm3": 6.785, "optical_permittivity_zz": 3.497, "gap_ev": {"r2scan": 4.077, "hse06": 5.011, "dielectric_dependent_pbe0": 6.07, "dielectric_dependent_pbe0_with_vibrations": 5.786}, "cations": {"Hf": {"anions_around": 6.0, "median_bond_angstrom": 2.101}, "Sr": {"anions_around": 6.312, "median_bond_angstrom": 2.541}}, "largest_force_left_ev_angstrom": 0.031, "structure_from_learned_potential": {"lattice_angstrom": [[11.77, 0.0, 0.0], [0.0, 11.77, 0.0], [0.0, 0.0, 11.77]], "sites_fractional": [["Hf", 0.7958, 0.833, 0.2661], ["Hf", 0.5357, 0.681, 0.439], ["O", 0.4761, 0.031, 0.235], ["Sr", 0.7309, 0.0975, 0.8376], ["O", 0.3156, 0.4773, 0.8992], ["O", 0.5575, 0.5107, 0.8049], ["O", 0.8593, 0.7333, 0.3939], ["Sr", 0.9344, 0.0638, 0.1541], ["O", 0.1993, 0.579, 0.7135], ["Sr", 0.1396, 0.2915, 0.1962], ["Hf", 0.2132, 0.5326, 0.0223], ["O", 0.1148, 0.0598, 0.262], ["Sr", 0.0485, 0.8628, 0.3785], ["Sr", 0.6412, 0.5589, 0.2009], ["Hf", 0.468, 0.982, 0.8249], ["Hf", 0.2272, 0.1055, 0.9629], ["O", 0.7741, 0.5029, 0.7001], ["O", 0.2667, 0.2492, 0.8629], ["O", 0.8789, 0.3085, 0.5461], ["O", 0.2504, 0.4688, 0.1653], ["O", 0.8954, 0.1877, 0.7594], ["Hf", 0.2176, 0.4145, 0.7741], ["Hf", 0.2561, 0.1576, 0.6989], ["O", 0.0471, 0.2695, 0.3841], ["Sr", 0.474, 0.3277, 0.8812], ["O", 0.0515, 0.3801, 0.7073], ["O", 0.1906, 0.9312, 0.991], ["Sr", 0.3398, 0.3346, 0.4704], ["Sr", 0.9848, 0.0213, 0.677], ["O", 0.3075, 0.0344, 0.8127], ["O", 0.8749, 0.6201, 0.895], ["O", 0.4928, 0.9183, 0.6691], ["O", 0.5229, 0.1394, 0.7869], ["O", 0.1973, 0.0017, 0.6226], ["Hf", 0.9439, 0.493, 0.9936], ["O", 0.7945, 0.94, 0.7218], ["Hf", 0.8069, 0.6243, 0.5076], ["Sr", 0.2746, 0.6584, 0.2606], ["O", 0.1739, 0.7057, 0.4298], ["O", 0.4475, 0.8418, 0.4302], ["O", 0.0037, 0.8123, 0.8002], ["O", 0.8614, 0.1787, 0.9823], ["Sr", 0.8172, 0.1649, 0.4106], ["Hf", 0.1341, 0.1197, 0.4369], ["O", 0.851, 0.722, 0.6395], ["O", 0.7792, 0.2109, 0.2107], ["O", 0.3336, 0.3345, 0.6819], ["Hf", 0.7109, 0.5413, 0.8613], ["O", 0.0558, 0.5986, 0.06], ["O", 0.1575, 0.2294, 0.5714], ["O", 0.5049, 0.8031, 0.0844], ["O", 0.5319, 0.302, 0.5085], ["O", 0.6742, 0.0949, 0.5462], ["Hf", 0.0418, 0.3731, 0.5221], ["O", 0.3253, 0.8706, 0.2081], ["Hf", 0.6751, 0.816, 0.0148], ["Hf", 0.5536, 0.1777, 0.613], ["O", 0.6679, 0.2868, 0.7083], ["O", 0.0909, 0.415, 0.9323], ["O", 0.3885, 0.1108, 0.5867], ["Hf", 0.7698, 0.2894, 0.07], ["O", 0.996, 0.0393, 0.4793], ["O", 0.9432, 0.5243, 0.5206], ["Hf", 0.5043, 0.8545, 0.2533], ["O", 0.6297, 0.6959, 0.5805], ["O", 0.2631, 0.6932, 0.0458], ["O", 0.6068, 0.9653, 0.9366], ["O", 0.6121, 0.207, 0.0266], ["O", 0.1843, 0.4698, 0.4999], ["Hf", 0.3386, 0.8443, 0.0325], ["Sr", 0.9905, 0.5897, 0.7164], ["Hf", 0.2923, 0.0544, 0.2487], ["Sr", 0.0163, 0.795, 0.0183], ["O", 0.1044, 0.1251, 0.8094], ["O", 0.3932, 0.8244, 0.8707], ["O", 0.9082, 0.3883, 0.1157], ["O", 0.8106, 0.972, 0.3493], ["O", 0.6667, 0.5597, 0.4122], ["O", 0.8709, 0.3831, 0.8722], ["O", 0.3062, 0.7798, 0.6208], ["O", 0.8251, 0.8719, 0.9571], ["O", 0.2839, 0.1594, 0.1137], ["Hf", 0.0001, 0.2422, 0.8873], ["Hf", 0.8278, 0.3341, 0.7004], ["Hf", 0.3506, 0.933, 0.5484], ["Sr", 0.485, 0.703, 0.7379], ["O", 0.666, 0.9352, 0.1546], ["O", 0.4767, 0.6678, 0.2738], ["O", 0.7012, 0.4577, 0.0147], ["O", 0.0779, 0.1739, 0.0246], ["O", 0.6726, 0.7154, 0.866], ["O", 0.7399, 0.7153, 0.1331], ["Hf", 0.558, 0.0571, 0.0835], ["Hf", 0.2492, 0.6248, 0.5509], ["O", 0.4093, 0.0186, 0.0048], ["O", 0.4121, 0.5809, 0.5138], ["Hf", 0.8358, 0.7997, 0.7956], ["Sr", 0.2008, 0.855, 0.7795], ["Sr", 0.5857, 0.4636, 0.6042], ["Sr", 0.6989, 0.8998, 0.5382], ["O", 0.2772, 0.1949, 0.3426], ["O", 0.9488, 0.8583, 0.194], ["O", 0.6393, 0.7997, 0.3486], ["O", 0.2555, 0.9816, 0.4112]]}, "structure_after_r2scan": {"lattice_angstrom": [[11.758, 0.145, 0.086], [0.145, 11.588, 0.281], [0.086, 0.281, 12.061]], "sites_fractional": [["Hf", 0.7916, 0.8392, 0.2623], ["Hf", 0.5383, 0.681, 0.4441], ["O", 0.4734, 0.028, 0.2302], ["Sr", 0.7313, 0.0973, 0.8435], ["O", 0.3146, 0.4773, 0.896], ["O", 0.5632, 0.5024, 0.8066], ["O", 0.8498, 0.743, 0.4015], ["Sr", 0.925, 0.0655, 0.1606], ["O", 0.198, 0.5781, 0.7109], ["Sr", 0.1263, 0.2898, 0.1903], ["Hf", 0.2202, 0.5347, 0.021], ["O", 0.1091, 0.0646, 0.2675], ["Sr", 0.042, 0.8658, 0.3767], ["Sr", 0.6474, 0.5536, 0.215], ["Hf", 0.4681, 0.9792, 0.8254], ["Hf", 0.2282, 0.102, 0.9618], ["O", 0.7742, 0.5056, 0.6934], ["O", 0.2729, 0.2467, 0.8642], ["O", 0.8874, 0.3025, 0.5497], ["O", 0.2434, 0.4611, 0.1623], ["O", 0.8966, 0.1873, 0.7689], ["Hf", 0.2131, 0.4119, 0.7795], ["Hf", 0.2556, 0.1583, 0.6996], ["O", 0.0476, 0.2802, 0.3835], ["Sr", 0.4722, 0.3206, 0.8854], ["O", 0.051, 0.3825, 0.7042], ["O", 0.193, 0.9234, 0.9894], ["Sr", 0.3393, 0.3283, 0.4684], ["Sr", 0.9889, 0.0283, 0.6788], ["O", 0.3068, 0.0306, 0.8129], ["O", 0.8758, 0.6196, 0.8822], ["O", 0.4881, 0.9179, 0.6739], ["O", 0.5228, 0.139, 0.7825], ["O", 0.2009, 0.9983, 0.6312], ["Hf", 0.9497, 0.4922, 0.9828], ["O", 0.794, 0.9474, 0.7194], ["Hf", 0.8039, 0.6259, 0.516], ["Sr", 0.2688, 0.6422, 0.2676], ["O", 0.1801, 0.7134, 0.4341], ["O", 0.4421, 0.8392, 0.4365], ["O", 0.0046, 0.816, 0.7946], ["O", 0.8552, 0.1756, 0.9876], ["Sr", 0.8144, 0.1751, 0.4091], ["Hf", 0.1292, 0.1236, 0.4349], ["O", 0.8482, 0.7291, 0.6389], ["O", 0.7672, 0.2317, 0.2141], ["O", 0.3197, 0.3331, 0.6775], ["Hf", 0.7145, 0.5366, 0.86], ["O", 0.0611, 0.6023, 0.0364], ["O", 0.1531, 0.2248, 0.5689], ["O", 0.5124, 0.8251, 0.0975], ["O", 0.5307, 0.3057, 0.512], ["O", 0.6683, 0.0908, 0.5297], ["Hf", 0.0466, 0.376, 0.5218], ["O", 0.3141, 0.8686, 0.2113], ["Hf", 0.6815, 0.8137, 0.0151], ["Hf", 0.5565, 0.1728, 0.6104], ["O", 0.6774, 0.2773, 0.6964], ["O", 0.0901, 0.4076, 0.9247], ["O", 0.3881, 0.1153, 0.5861], ["Hf", 0.7627, 0.2933, 0.067], ["O", 0.9939, 0.0394, 0.4826], ["O", 0.9448, 0.5276, 0.5221], ["Hf", 0.4841, 0.8514, 0.2648], ["O", 0.6303, 0.6975, 0.5798], ["O", 0.2805, 0.6847, 0.059], ["O", 0.6044, 0.9607, 0.9334], ["O", 0.6105, 0.202, 0.0233], ["O", 0.1881, 0.4748, 0.4942], ["Hf", 0.3428, 0.8439, 0.0376], ["Sr", 0.9928, 0.5935, 0.7092], ["Hf", 0.2872, 0.0586, 0.2504], ["Sr", 0.0149, 0.8052, 0.0165], ["O", 0.1068, 0.1301, 0.8131], ["O", 0.3992, 0.8172, 0.8815], ["O", 0.9155, 0.3794, 0.1013], ["O", 0.817, 0.9812, 0.3361], ["O", 0.6715, 0.5594, 0.4205], ["O", 0.8624, 0.3874, 0.8709], ["O", 0.3096, 0.7761, 0.6261], ["O", 0.8268, 0.8691, 0.9492], ["O", 0.2768, 0.1557, 0.1107], ["Hf", 0.9944, 0.2382, 0.8939], ["Hf", 0.8337, 0.3347, 0.6973], ["Hf", 0.3488, 0.935, 0.5534], ["Sr", 0.4881, 0.7028, 0.7414], ["O", 0.6948, 0.948, 0.1346], ["O", 0.4724, 0.6635, 0.2841], ["O", 0.6978, 0.4618, 0.0186], ["O", 0.0744, 0.1624, 0.0245], ["O", 0.6723, 0.7128, 0.871], ["O", 0.7424, 0.7133, 0.1391], ["Hf", 0.5581, 0.0469, 0.0799], ["Hf", 0.2543, 0.6257, 0.5531], ["O", 0.4056, 0.0196, 0.9996], ["O", 0.4175, 0.5785, 0.5201], ["Hf", 0.8375, 0.8013, 0.793], ["Sr", 0.2062, 0.8468, 0.7847], ["Sr", 0.5849, 0.4599, 0.61], ["Sr", 0.7196, 0.8982, 0.5326], ["O", 0.2728, 0.2003, 0.3358], ["O", 0.9484, 0.8537, 0.1931], ["O", 0.6333, 0.8054, 0.3423], ["O", 0.2561, 0.9884, 0.4168]]}, "run_times": ["r²SCAN and HSE06 on the channel's crystal in our DFT code (8 atoms): 8 s on 16 vCPUs (Intel Xeon).", "melt, quench and vibrations of the glass with PET-MAD, 6 runs (104 atoms): 1,737 to 2,028 s each on 4 vCPUs (AMD EPYC).", "r²SCAN relaxation of the glass in our DFT code, 6 runs (104 atoms): 332 to 779 s each on 16 vCPUs (Intel Xeon).", "levels of the glass in our DFT code, once with HSE06 and twice with dielectric-dependent PBE0, 6 runs (104 atoms): 710 to 1,059 s each on 16 vCPUs (Intel Xeon).", "melt and quench of the insulator on the channel with PET-MAD, 10 runs (271 atoms): 1,146 to 1,581 s each on 16 vCPUs (AMD EPYC).", "r²SCAN relaxation of the stack in our DFT code, 10 runs (367 atoms): 189 to 1,115 s each on 16 vCPUs (Intel Xeon)."]}